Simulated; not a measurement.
{"formula": "Ba2RhO4", "space_group": "I4_1/acd", "property": "lattice thermal conductivity", "of": {"temperature_K": 600}, "method": {"name": "the phonons' Boltzmann equation with three-phonon, four-phonon and isotope scattering but none by electrons or spins, and wave-like tunnelling between branches, on forces from r²SCAN", "program": "The DFT code, phono3py 4.13 and FourPhonon 1.3, with our own scripts for the force constants", "known_error": "In our tests near 300 K, some in PBEsol, crystals that were too anharmonic for this method or had imaginary modes came out at 0.3 to 4 times the measured value."}, "notes": ["The crystal is taken as perfectly ordered, and any mixing of its elements on one kind of site, as in a solid solution, would usually lower the conductivity, and greatly if their masses differ widely.", "The supercells' electrons are smeared by 0.2 eV, which weakens any anomaly that comes from the Fermi surface.", "Wavevectors q are in the reciprocal axes of the conventional cell.", "The remaining notes are on the crystal's structure and ground state.", "Without a U, r²SCAN can turn an insulating oxide or halide with moments into a metal.", "r²SCAN can give a metal moments that are too large, or that the real one lacks, and can choose the wrong order."], "caution": "Some of these results are doubtful; see the notes after them.", "structure": {"origin_choice": 2, "cell": {"a": 5.66, "c": 26.705}, "sites": [["Ba", "16d", 0, 0.25, 0.0527], ["Rh", "8a", 0, 0.25, 0.375], ["O", "16d", 0, 0.25, 0.2983], ["O", "16f", 0.2351, 0.4851, 0.125]], "relaxed_in": "r²SCAN", "starting_structure": "a calculated one from the Alexandria database"}, "values": {"conductivity_W_per_m_K": null}, "ground_state": {"method": "r²SCAN", "program": "dft", "energy_above_hull_meV_per_atom": 10, "magnetic_order": "ferromagnetic", "kind_of_order_is_decided_in_this_method": false}, "notes_on_the_results": {"notes": ["The conductivity isn't settled, since at 600 K the calculated widths of its phonons are on average 13.5% of their frequencies, and we trust this perturbation theory only up to 8%. Without four-phonon scattering, whose calculated rates are unsure once they are so high, the mean width would be 7.5%. The fitted force constants give no imaginary phonon.", "The solution itself came to 1.19 W/(m K), as a mean over directions. That and the figures below may be far off, and count as no values. In our tests, crystals that were too anharmonic mostly came out at 0.4 to 0.9 times their measured conductivities, but CuI at 4 times. The force constants were fitted to the forces in 50 randomly displaced supercells, without the long-range forces of Born charges, which need a gap.", "By direction, the solution came to 1.35 W/(m K) in the plane of a and b, and 0.88 along c.", "The forces are those of the ferromagnetic state that was calculated, at 0 K. Heat that the spins carry is left out, and so is their scattering of phonons. That scattering would lower the lattice's part, above all where the spins are disordered. In r²SCAN the crystal has no gap, or one of under 0.1 eV. Heat that electrons carry, which is most of a good metal's, is left out, and so is their scattering of phonons. In our test, InAs, InSb and black phosphorus, whose calculated gaps are under 0.1 eV, came within 13% of their measured conductivities. Cu, TiC and θ-TaN came within 15% of the lattice's part in published calculations that have that scattering, but W was 4 times as high. Al was about 2 to 3.5 times as high as published even without it. TiN, HfN, TaC and NbC, which were checked for their high values, were 4 to 9 times as high as published lattice parts.", "The heat capacity is 2.61 MJ/(m³ K). In displacements as large as classical thermal motion's, the cubic forces are 27% of the harmonic ones. The strongest bonds set that figure, which says little of a loosely held atom. Over all the modes, most of which carry little heat, the phonons' widths are on average 13.5% of their frequencies, and would be 7.5% without four-phonon scattering. Four-phonon collisions make 33% of the scattering of those that carry the heat.", "Half of the heat is carried by phonons below 62 cm⁻¹, and nine tenths below 433, in a spectrum that reaches 600 and whose widest gap runs from 374 to 412. Half is carried by free paths of over 4.2 nm, in modes that hold 1.4% of the heat capacity. Half is carried by phonons that are faster than 2.4 km/s, and half by those that live longer than 1.5 ps. These medians follow whichever modes still carry the heat, so more scattering can raise them.", "By frequency, in steps of 100 cm⁻¹ from zero, the shares of the heat are 66, 14, 5, 4, 5 and 6%. By branch, counted from the lowest at each wavevector, the first 6 carry 22, 20, 10, 7, 4 and 0%, and the other 78 together 37%.", "These are the 8 modes with the largest shares of the heat on this mesh of 150 wavevectors, each with its number of equivalent wavevectors, its frequency, speed and lifetime, and their joint share: branch 4 at q = (1/5, 0, 0), ×4, 62 cm⁻¹, 4.7 km/s, 2.1 ps, 3.6%; branch 1 at q = (1/5, 0, 0), ×4, 29 cm⁻¹, 2.5 km/s, 7.0 ps, 3.5%; branch 2 at q = (1/5, 0, 1/3), ×8, 33 cm⁻¹, 2.5 km/s, 3.8 ps, 3.3%; branch 1 at q = (1/5, 0, 1/3), ×8, 32 cm⁻¹, 2.7 km/s, 3.4 ps, 3.2%; branch 1 at q = (1/5, 0, 2/3), ×8, 37 cm⁻¹, 2.5 km/s, 4.8 ps, 3.2%; branch 1 at q = (0, 0, 1/3), ×2, 10 cm⁻¹, 2.4 km/s, 66 ps, 3.2%; branch 2 at q = (0, 0, 1/3), ×2, 10 cm⁻¹, 2.4 km/s, 66 ps, 3.2%; branch 5 at q = (1/5, 0, 1/3), ×8, 64 cm⁻¹, 4.5 km/s, 1.1 ps, 3.0%. The modes nearest Γ also stand for the longer waves that the mesh misses, so their shares, and those of the lowest frequencies, depend on the mesh. The four-phonon rates are sampled at random, so the lifetime and share of a mode that is scattered mostly that way can be far off.", "It would be 49% higher without four-phonon scattering, the same with one isotope of each element, and the same by relaxation times. Tunnelling between modes gives 33% of it, or 0.39 W/(m K), which is left out of the shares of the heat above. Our own correction for the longest sound waves, which phono3py's mesh samples poorly, gives 3% of the conductivity. In grains of 100 nm, whose walls scatter every phonon, it is 1.13 W/(m K), or 95% as much. That includes 0.39 W/(m K) of tunnelling, which was calculated again with the walls' scattering added to the modes' widths. Of the heat in those grains, tunnelling aside, half is carried below 64 cm⁻¹ and nine tenths below 452, and the lowest three branches carry 49%. With tunnelling, the conductivity within such a grain is 1.30 W/(m K) along a, 1.30 along b and 0.80 along c. Tunnelling isn't calculated again for the mean values without four-phonon scattering and with one isotope of each element, but is held at 0.39 W/(m K).", "By the fitted force constants, the lowest optical mode at Γ is 47 cm⁻¹, moving the atoms mostly perpendicular to c, with 57% of its kinetic energy on Ba, 27% on Rh and 16% on O; and the lowest mode of the waves that double the cell, at the zone-boundary point q = (0, 0, 1), is 29 cm⁻¹, moving the atoms mostly perpendicular to c, with 62% of its kinetic energy on Ba, 24% on Rh and 15% on O. Under 40 cm⁻¹ the fit can be off by tens of cm⁻¹, and can hide a weak instability. A mode can be low because its atoms are heavy, so these shares needn't show which atom is held most loosely.", "At 600 K its phonons are strongly damped. Heat then also shifts their frequencies, which is left out, and can change the value by a third or more. This cell is nearly made up of copies of a smaller one, whose branches it folds together, so tunnelling's share isn't settled. In our test, on structures that a learned potential relaxed and with its forces, practically pure MgO, Si and AlN in cells of 16 to 64 atoms got 11 to 25% less conductivity than in their own cells, and up to 22% of it counted as tunnelling, against under 1%.", "A separate calculation of its harmonic spectrum, by frozen waves, found no imaginary mode at its own wavevectors.", "The remaining notes are on the crystal's structure and ground state.", "The magnetic order is undecided, since the lowest states are too close to rank with confidence.", "The Rh ions lie on a symmetry axis and, by a rough count from the net moment, may have their d level partly filled. Uniform strains that split it led to no clearly lower state, but no run started from a Jahn–Teller distortion that alternates from ion to ion. So r²SCAN could have missed a gap that needs such a distortion, or an order of the orbitals or charges.", "The ground state leaves out spin–orbit coupling, which is strong on Rh, and can change or remove the moments, and with them the order and any gap."]}, "run_times": {"this_property": ["Drawing of randomly displaced supercells: 2 s on 4 vCPUs (AMD EPYC).", "r²SCAN single point, 54 runs (spin-polarised): from 43 s (84 atoms, 12 k-points) to 11 min (140 atoms, 36 k-points) on 16 vCPUs, summing to 2.9 h.", "phono3py and FourPhonon, phonon Boltzmann transport with three-phonon scattering and randomly sampled four-phonon processes, after a fit of force constants to given forces (28 atoms, 150 three-phonon q-points): 3.1 min on 16 vCPUs (Intel Xeon).", "Together these used 48 vCPU-hours."]}}